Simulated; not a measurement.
{"formula": "Ta2Pd8Ga", "space_group": "Immm", "property": "relaxed structure and formation energy", "method": {"name": "r²SCAN", "program": "dft", "known_error": "On alloys and other crystals with few anions or none in our tests, it missed measured formation enthalpies by 0.05 eV per atom and volumes by 1.5% on average. Its competing phases and elements may have used any of our builds. Put on one zero, their energies agreed within 0.13 meV per atom in nine of ten, but about one magnetic run in fifty ended in another state."}, "notes": ["A learned potential took the relaxation's first steps, and DFT finished it. No distortion of lower symmetry was looked for, except any that an order of spins or orbitals brings, so the crystal may be unstable against one.", "The values with spin–orbit coupling rest on a further run, with no atom moved. All the others leave it out.", "The hull is built from a list of measured and predicted phases of these elements, in the same method. Most of those were relaxed by a learned potential and then loosely by DFT, which in a few left the potential's cell as it was.", "In our tests the cohesive energies of 22 transition metals missed by 0.4 eV per atom on average, and a compound carries its elements' errors in proportion.", "The states at the Fermi level are averaged over about 0.1 eV.", "A label such as Pd1 counts that element's sites, in the structure's order.", "The formation energy is relative to bcc Ta, fcc Pd (ferromagnetic in r²SCAN, unlike the real metal; the moments lower that metal by about 10 meV per Pd atom) and α-Ga.", "Our list of phases has no other structure of this formula, so none was compared."], "structure": {"cell": {"a": 4.525, "b": 5.668, "c": 13.342}, "sites": [["Ta", "4i", 0, 0, 0.1884], ["Pd", "4g", 0, 0.2423, 0], ["Pd", "4j", 0.5, 0, 0.3166], ["Pd", "8l", 0, 0.2633, 0.3607], ["Ga", "2c", 0.5, 0.5, 0]], "relaxed_in": "r²SCAN", "before_relaxation": {"source": "a calculated one from the Alexandria database", "space_group": "Immm", "cell": {"a": 4.559, "b": 5.715, "c": 13.487}, "sites": [["Ta", "4i", 0, 0, 0.1886], ["Pd", "4g", 0, 0.2419, 0], ["Pd", "4j", 0.5, 0, 0.3166], ["Pd", "8l", 0, 0.2634, 0.3607], ["Ga", "2c", 0.5, 0.5, 0]]}}, "values": {"formation_energy_eV_per_atom": -0.441, "energy_above_hull_meV_per_atom": 85, "cohesive_energy_eV_per_atom": 5.13, "band_gap_eV": 0.0, "states_at_fermi_level_per_eV_per_atom": 0.33, "unenhanced_sommerfeld_coefficient_mJ_per_K2_per_mol_of_atoms": 0.78, "density_g_per_cm3": 12.45, "volume_Å3_per_atom": 15.56, "magnetic_order": "none", "formation_energy_with_spin_orbit_eV_per_atom": -0.441, "band_gap_with_spin_orbit_eV": 0.0, "states_at_fermi_level_with_spin_orbit_per_eV_per_atom": 0.32, "dimensions_of_bonding": 3, "is_polar": false, "nearest_neighbours_Å": {"Pd–Ga": 2.38, "Pd–Pd": 2.68, "Ta–Pd": 2.71}, "neighbours": {"Ta": "12 Pd at 2.71 to 2.86 Å [anticuboctahedron]", "Pd1": "2 Ga at 2.69 Å, 8 Pd at 2.75 to 2.93 Å and 2 Ta at 2.86 Å", "Pd2": "8 Pd (2 at 2.72, 4 at 2.77 and 2 at 2.85 Å) and 4 Ta at 2.84 Å [anticuboctahedron]", "Pd3": "1 Ga at 2.38 Å, 7 Pd at 2.68 to 2.98 Å and 3 Ta (2 at 2.71 and 1 at 2.74 Å)", "Ga": "8 Pd (4 at 2.38 and 4 at 2.69 Å) [cube]"}, "shortest_distances_of_other_pairs_Å": {"Ta–Ta": 3.98}, "lowest_mixture_of_other_formulas": [{"formula": "TaPd3", "space_group": "I4/mmm", "share_of_atoms": 0.727, "formation_energy_eV_per_atom": -0.481, "structure_is_from": "the Materials Project"}, {"formula": "Pd2Ga", "space_group": "Pnma", "share_of_atoms": 0.273, "formation_energy_eV_per_atom": -0.645, "structure_is_from": "the Materials Project"}], "energy_above_that_mixture_meV_per_atom": 85}, "notes_on_the_results": {"notes": ["No lower state came from starting with parallel or opposed spins."]}, "run_times": {"relaxation_and_ground_state": ["The learned potential PET-MAD, first guess at the structure, which DFT may not use (11 atoms): 12 s on 4 vCPUs (AMD EPYC).", "r²SCAN single point, 9 runs (11 atoms): from 19 s (48 k-points, spin-polarised) to 54 s (200 k-points, spin-polarised, light settings) on 4 vCPUs (Intel Xeon), summing to 4.7 min.", "r²SCAN single point, 4 runs (22 atoms, spin-polarised, light settings): from 19 s (100 k-points) to 54 s (120 k-points) on 16 vCPUs (Intel Xeon), summing to 2.1 min.", "r²SCAN relaxation (11 atoms, 240 k-points, 5 steps): 12 s on 16 vCPUs (Intel Xeon).", "r²SCAN single point with band energies (11 atoms, 240 k-points, bands at 210 k-points): 23 s on 16 vCPUs (Intel Xeon).", "r²SCAN single point with density of states (11 atoms, 135 k-points, 1,080-point k-mesh for the density of states): 17 s on 16 vCPUs (Intel Xeon).", "r²SCAN+SOC single point with density of states (11 atoms, 135 k-points, 1,080-point k-mesh for the density of states): 55 s on 16 vCPUs (Intel Xeon).", "Together these used 82 vCPU-minutes."]}}